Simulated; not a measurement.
{"formula": "TlCr5Se8", "space_group": "C2/m", "property": "each d shell's own U and V, and the gap and moments with them", "method": {"name": "linear response for U and V in r²SCAN, starting from the crystal as relaxed in r²SCAN", "program": "dft", "settings": {"element": "Cr"}, "run_in": "r²SCAN+U+V", "as_run": ["The DFT code calculated U and V by linear response in r²SCAN, from small finite shifts of the levels, in the ground state's magnetic order and with no atom moved, and repeated that until they were self-consistent."], "by_quantity": ["band gap, spin moment of Cr: r²SCAN with its own U and V"], "in_general": "U, the repulsion within a d shell, and V, that with the ligands' p shells, come from their occupations' response to shifted levels, self-consistently in r²SCAN, on the ground state's structure and magnetic order. A U belongs to its functional and orbitals, here the 2+ ions'. Gaps missed measured ones by 0.4 eV on average in chlorides, bromides and chalcogenides, and 1 in oxides. MnF₂'s is over 3 eV too narrow. The DFT code calculates the states, their responses and each U and V. Our own scripts take means, gaps and orbitals' shares from its outputs, and the middle of any V that it gives only as a range.", "caveats": ["U and V are calculated, but the orbitals on which they act were chosen here partly for giving gaps nearer to some measured ones, perhaps including this crystal's."]}, "notes": ["The DFT code calculated U and V by linear response in r²SCAN, from small finite shifts of the levels, in the ground state's magnetic order and with no atom moved, and repeated that until they were self-consistent."], "structure": {"cell": {"a": 18.949, "b": 3.665, "c": 9.089, "beta": 105.32}, "sites": [["Tl", "2a", 0, 0, 0], ["Cr", "2d", 0, 0.5, 0.5], ["Cr", "4i", 0.1578, 0, 0.4743], ["Cr", "4i", 0.2044, 0, 0.8343], ["Se", "4i", 0.0761, 0, 0.6515], ["Se", "4i", 0.2619, 0, 0.3441], ["Se", "4i", 0.3299, 0, 0.0109], ["Se", "4i", 0.4164, 0, 0.6775]], "relaxed_in": "r²SCAN", "starting_structure": "a measured one from the Crystallography Open Database"}, "values": {"mean_U_by_linear_response_in_r²SCAN_in_eV": 5.99, "mean_V_to_the_ligands_by_linear_response_in_r²SCAN_in_eV": 0.46, "band_gap_by_r²SCAN+U+V_in_eV": 0.29, "band_gap_by_r²SCAN+U_with_its_own_U_and_no_V_in_eV": 0.1, "largest_moment_of_an_atom_by_r²SCAN+U+V_in_μB": 3.35}, "notes_on_the_results": {"notes": ["U: Cr1 6.00, Cr2 5.95 and Cr3 6.02 eV. V: Cr–Se 0.48 eV at 2.49 Å and 0.37 eV at 2.66 Å, with 0.38 to 0.56 eV at lengths between.", "Raising the d levels of one Cr atom drives electrons out of its shell at 0.289 per eV with the potential held, and at 0.110 once the other electrons have responded, on average over the Cr atoms. U is roughly the difference of those two rates' reciprocals.", "Occupations of the natural d orbitals, out of 1: Cr1, 4.34 electrons, majority 0.99 × 3, 0.58, 0.43 and minority 0.15 × 2, 0.02 × 3; Cr2, 4.37 electrons, majority 0.99 × 3, 0.56, 0.52 and minority 0.13 × 2, 0.02 × 3; Cr3, 4.37 electrons, majority 0.99 × 3, 0.55, 0.53 and minority 0.13 × 2, 0.02 × 3.", "Band gap: U and V give 0.29 eV, the same U alone gives 0.10 eV, and plain r²SCAN gives 0.42 eV. A U lowers any orbital that bonding has more than half filled, even a formally empty one, and so can narrow a gap.", "Moments within atomic spheres, with U and V, with the same U alone and with neither, in turn: Cr1 3.26, 3.32 and 2.89; Cr2 3.35, 3.41 and 2.94; Cr3 3.34, 3.40 and 2.94 μB.", "Within 0.3 eV of the k-mesh's band edges, the valence band is 92% Se p and 3% Cr d, and the conduction band 52% Cr d, 32% Se p and 16% other orbitals. Here d is counted on the 2+ ions' orbitals, and the other orbitals are all the rest, such as s bands and the other cations' empty shells.", "The valence band's top has the majority spin, by 0.34 eV, and the conduction band's bottom has the majority spin, by 1.16 eV."]}, "run_times": {"this_calculation": ["r²SCAN+U+V self-consistent Hubbard parameters by finite-difference linear response in the cell and a supercell, with ground states and bands (112 atoms, 3 k-points, spin-polarised): 1.7 h on 60 vCPUs (AMD EPYC)."]}}